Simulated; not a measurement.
{"property": "capture of carriers at a defect's level", "host": "diamond", "formula": "C", "space_group": "Fd-3m", "defect": "Si on a site of C next to an interstitial C", "symbol": "Si_C–C_i", "level": "(-1/-2)", "method": "Every value is calculated by DFT, and not measured, in our plane-wave PAW DFT code. Each is under its method's name: the screened hybrid HSE06; DD-r²SCAN, which is r²SCAN with a share of 1/ε∞ = 0.173 of unscreened exact exchange; the middle-range hybrid HISS; or plain r²SCAN, whose gap is too narrow. The cell has 216 sites, on r²SCAN's lattice, with a shifted 2×2×2 k-mesh and smooth cutoffs centred on 390 eV (HSE06, DD-r²SCAN, HISS and r²SCAN). Each charge's start came from a search of many sites, shapes and spins in r²SCAN and HSE06, on an earlier build, or from further HSE06 relaxations that bettered it. HSE06 relaxed those starts. To find two states that a downhill path joins, one charge's structure is then given the other charge and relaxed. Each method relaxed both states at those spins, and followed each along the line through the minima, with closed shells kept unpolarised. Lower electronic states were searched for at both minima's structures, and not at the other points. The points take a looser SCF tolerance than the default, which moved a test's energy by under 0.2 meV. Where the carrier leaves its orbital on the defect, the difference of the two curves is extended as a straight line. Levels have Kumagai and Oba's correction (Phys. Rev. B 89, 195205), and count from that method's own band edges. Cross-sections follow Alkauskas, Yan and Van de Walle (Phys. Rev. B 90, 075202), on each method's anharmonic curves. All take HSE06's electron–phonon coupling with the bands within 26 meV of the edge, uncorrected for the cell's charge, and a point charge's Sommerfeld factor at HSE06's harmonic mean mass. That analysis is by our own code. There is no spin–orbit coupling, dispersion term, vibrational entropy or narrowing of the gap by vibrations.", "lab_check": {"result": "This kind missed most of the marks that were set before it was compared with measurements. Only its levels passed. The figures are HSE06's, mostly for Si, Ge and GaN, and no gate oxide or silicon nitride was checked.", "levels": "Passed in HSE06 and DD-r²SCAN, and missed in the other two. 55 of 57 were found, and missed by 0.13 eV on average (10% of the gap), and by up to 0.67. DD-r²SCAN's missed by 0.13, HISS's by 0.18 and r²SCAN's by 0.28. Differences within a host missed by 0.14 eV, which is 90% of their mean size, though those over 0.2 eV had the right sign in 93% of pairs. The only three in oxides (Ga₂O₃ and ZnO) were all about 0.4 eV too shallow (34 to 71% of their depth). HSE06's gaps of GaN and AlN are 8% too narrow, and the other hybrids' 5 to 16% too wide. Oxides' gaps may be further off.", "relaxation_energies": "Missed. 20 were too large by 0.17 eV on average (53% of the measured mean), as an offset and not a factor, and the other hybrids' were larger still. In GaN about 0.07 eV of that comes from how the measured ones are defined. Changes within a host were good to 28%, and those over 0.1 eV had the right sign in 96% of pairs. Ten phonon energies were 37% too low, largely as they leave out the ions beyond the cell.", "light": "Missed. All 16 energies were too low, by 0.45 eV on average (17%; DD-r²SCAN's missed by 12% and HISS's by 11%) and by up to 1.3 in ZnO, though changes over 0.2 eV within a host all had the right sign. Ten widths in GaN were within 11% on average, but their order was unreliable.", "cross_sections": "Missed badly. 30 of 44 got a value. The 16 that release under three times their relaxation energy were off by a median factor of 10, and by up to 10⁵. The other 14 were off by a median factor of about 6,000, and by up to 10¹⁰ or more, nearly all too low, as were all 7 at attractive centres.", "barriers": "Missed. The cross-sections' own had a value for only 11, which missed by 0.02 eV on average, or as much as their size. Of the 16 classical barriers on the curves, 8 were under 0.1 eV, and the rest were 0.12 to 2.3 eV. So a high barrier or a small cross-section here doesn't show that the real capture is slow."}, "known_error": "A random sample, of 69 levels of 25 defects, was repeated in HSE06 in a cell about twice as large, at one k-point. In gaps over 2 eV the levels moved by 0.3% of the gap on average, the relaxation energies by 1.5% of their mean and the barriers by 5% of theirs. In narrower gaps those were 1.3%, 7% and 27%, the last mostly in a few cases. Cross-sections typically moved under twofold, but at worst by over 10⁵ (in Ge). By the later, fuller set of those repeats, about one in nine distances between the minima, and one in seven Huang–Rhys factors, moved by 10% or more. Searching 26 crossings in all coordinates changed their barriers by about 20% of their mean, and lowered 5 by over 0.1 eV. In a small cell, VASP's HSE06 repeated 172 sums of the two relaxation energies to 0.3% of their mean in the wider gaps, and to 0.5% in the narrower. In one more it ended in another electronic state, and was 55% higher. A barrier that rests on an extended curve is rough. Searching 61 defects again, with three times the random moves, found a lower state at 7 of their 183 stable charges (4%).", "definitions": "Q is the mass-weighted distance along the straight line from the higher charge's minimum (x = 0) to the lower's (x = 1). A charge's relaxation energy is its energy at the other's structure above its own minimum. Its phonon energy is from the cell's curvature along Q about that minimum, and its Huang–Rhys factor counts the phonons in its relaxation. A barrier on the curves is the least classical energy at which the two states meet, with the carrier at its band's edge. Tunnelling or a crossing off the line can make a real activation energy far lower, and a repulsive centre's field adds to it. Marcus's is (released − λ)²/4λ, for the mean relaxation energy λ, where the two are within twofold. A capture is inverted if it releases more than the final charge's relaxation energy. Light's energies are vertical ones, between the level and that band's edge. They're given where they lie in the gap and both charges keep the carrier on the defect, and don't show that it glows. A width is at half height, for a Gaussian. It takes one vibration along the line for all those in the cell, and so is narrower than they would give wherever soft and stiff ones both take part. A cross-section is for direct capture by many phonons alone, into one final structure, and is the coefficient over √(3kT/m), with the density-of-states mass. It leaves out capture through excited or hydrogen-like states, other vibrations, Auger capture and light, so a real one can be far larger. The carrier is taken to be in its band, though many oxides trap holes by themselves. A host's atom between the sites, with an empty site beside it, has sometimes just swung aside by about 1 Å, with its bonds whole. A small v is a vacancy.", "notes_with_values_in_HSE06_unless_they_name_another_method": ["Some of these results are doubtful; see the notes after them."], "band_gap_eV": {"HSE06": 5.29, "DD-r²SCAN": 5.59, "HISS": 6.02, "r²SCAN": 4.36}, "level_above_valence_band_eV": {"HSE06": 3.12, "DD-r²SCAN": 3.27, "HISS": 3.51, "r²SCAN": 2.64}, "distance_between_the_minima_u½Å": {"HSE06": 1.18, "DD-r²SCAN": 1.21, "HISS": 1.26, "r²SCAN": 1.14}, "longest_move_of_an_atom_Å": {"HSE06": 0.15, "DD-r²SCAN": 0.16, "HISS": 0.16, "r²SCAN": 0.15}, "states": [{"charge": -1, "net_spin_μB": 1, "structure_in_HSE06": "One Si lies 0.32 Å from a 4-fold site of C, with 5 C at 1.79 to 1.90 Å. One C lies 0.86 Å from a 4-fold site of C, with 3 C at 1.30 to 1.38 Å. One C lies 0.86 Å from a 4-fold site of C, with 3 C at 1.30 to 1.38 Å. A 4-fold site of C is empty, 1.25 Å from the Si, 1.41 Å from the C and 1.41 Å from the C. Of the host's other atoms, these have drawn apart: C–C from 1.54 to 2.41 Å and C–C from 1.54 to 2.41 Å.", "relaxation_energy_eV": {"HSE06": 0.53, "DD-r²SCAN": 0.57, "HISS": 0.66, "r²SCAN": 0.48}, "phonon_energy_meV": {"HSE06": 59, "DD-r²SCAN": 60, "HISS": 61, "r²SCAN": 58}, "Huang_Rhys_factor": {"HSE06": 9.0, "DD-r²SCAN": 9.6, "HISS": 11.0, "r²SCAN": 8.2}}, {"charge": -2, "net_spin_μB": 0, "structure_in_HSE06": "One Si lies 0.42 Å from a 4-fold site of C, with 6 C at 1.86 to 2.21 Å. One C lies 0.88 Å from a 4-fold site of C, with 3 C at 1.28 to 1.37 Å. One C lies 0.88 Å from a 4-fold site of C, with 3 C at 1.28 to 1.37 Å. A 4-fold site of C is empty, 1.12 Å from the Si, 1.47 Å from the C and 1.47 Å from the C. Of the host's other atoms, these have drawn apart: C–C from 1.54 to 2.40 Å and C–C from 1.54 to 2.40 Å.", "relaxation_energy_eV": {"HSE06": 0.55, "DD-r²SCAN": 0.58, "HISS": 0.62, "r²SCAN": 0.51}, "phonon_energy_meV": {"HSE06": 60, "DD-r²SCAN": 60, "HISS": 60, "r²SCAN": 60}, "Huang_Rhys_factor": {"HSE06": 9.1, "DD-r²SCAN": 9.6, "HISS": 10.0, "r²SCAN": 8.6}}], "electron_capture": {"reaction": "Si_C–C_i(-1) + e⁻ → Si_C–C_i(-2)", "centre": "repulsive", "energy_released_eV": {"HSE06": 2.17, "DD-r²SCAN": 2.31, "HISS": 2.51, "r²SCAN": 1.71}, "barrier_on_the_curves_eV": {"HSE06": "over 2.5", "DD-r²SCAN": "over 2.5", "HISS": "over 2.5"}, "Marcus's_barrier_eV": {"HSE06": 1.24, "DD-r²SCAN": 1.31, "HISS": 1.37, "r²SCAN": 0.75}, "emitted_light_eV": {"HSE06": 1.63, "DD-r²SCAN": 1.74, "HISS": 1.89, "r²SCAN": 1.2}, "its_width_at_0_K_eV": {"HSE06": 0.4, "DD-r²SCAN": 0.41, "HISS": 0.42, "r²SCAN": 0.39}, "absorbed_light_that_frees_the_carrier_eV": {"HSE06": 2.71, "DD-r²SCAN": 2.89, "HISS": 3.17, "r²SCAN": 2.19}, "doubts_on_the_cross_section": "In HSE06 the capture releases over three times its relaxation energy, where one vibration gives far too little, and other routes usually take over.", "direct_multiphonon_cross_section_at_300_K_cm²": {"HSE06": "under 1e-24", "DD-r²SCAN": "under 1e-24", "HISS": "under 1e-24", "r²SCAN": "under 1e-24"}, "in_HSE06": {"coupling_eV_per_u½Å": 0.039, "coupling_taken_at": "Si_C–C_i(-2)", "Sommerfeld_factor_at_300_K": 0.00065}}, "hole_capture": {"reaction": "Si_C–C_i(-2) + h⁺ → Si_C–C_i(-1)", "centre": "attractive", "energy_released_eV": {"HSE06": 3.12, "DD-r²SCAN": 3.27, "HISS": 3.51, "r²SCAN": 2.64}, "barrier_rests_on_an_extended_curve_in": "HSE06, DD-r²SCAN, HISS and r²SCAN", "barrier_on_the_curves_eV": {"HSE06": "over 2.5", "DD-r²SCAN": "over 2.5", "HISS": "over 2.5", "r²SCAN": "over 2.5"}, "Marcus's_barrier_eV": {"HSE06": "over 2.5", "DD-r²SCAN": "over 2.5", "HISS": "over 2.5", "r²SCAN": 2.34}, "emitted_light_eV": {"HSE06": 2.59, "DD-r²SCAN": 2.7, "HISS": 2.85, "r²SCAN": 2.17}, "its_width_at_0_K_eV": {"HSE06": 0.38, "DD-r²SCAN": 0.39, "HISS": 0.43, "r²SCAN": 0.34}, "absorbed_light_that_frees_the_carrier_eV": {"HSE06": 3.67, "DD-r²SCAN": 3.85, "HISS": 4.13, "r²SCAN": 3.16}, "doubts_on_the_cross_section": "In HSE06 the capture releases over three times its relaxation energy, where one vibration gives far too little, and other routes usually take over. An attractive centre often captures much faster through its hydrogen-like states.", "direct_multiphonon_cross_section_at_300_K_cm²": {"HSE06": "under 1e-24", "DD-r²SCAN": "under 1e-24", "HISS": "under 1e-24", "r²SCAN": "under 1e-24"}, "in_HSE06": {"coupling_eV_per_u½Å": 0.097, "coupling_taken_at": "Si_C–C_i(-1)", "Sommerfeld_factor_at_300_K": 32.0}}, "agreement_between_methods": {"the_level_lies": {"in the gap's upper half": "HSE06, DD-r²SCAN, HISS and r²SCAN"}, "the_lower_barrier_on_the_curves_is": {"neither, within 0.05 eV or both too high": "HSE06, DD-r²SCAN and HISS", "the electron's": "r²SCAN"}, "the_electron's_capture_is": {"inverted": "HSE06, DD-r²SCAN, HISS and r²SCAN"}, "the_hole's_capture_is": {"inverted": "HSE06, DD-r²SCAN, HISS and r²SCAN"}, "range_of_λ_among_the_hybrids_as_percent_of_its_mean": 17}, "atoms_in_HSE06": {"orbital_that_takes_the_carrier": "By Löwdin's projections at x = 0.5 and one k-point, which can make like atoms differ, it has 41% on C7 (mostly p), 11% on C1 (mostly p) and 10% on C2 (mostly p), and 4% on the half of the atoms that is furthest from the defect.", "bonds_and_near_distances_that_change_most_Å_from_-1_to_-2": ["C7–Si1 2.489 → 2.207", "C8–Si1 1.792 → 1.875", "C11–C7 1.542 → 1.614", "C14–C11 1.511 → 1.531", "C16–C13 1.546 → 1.528", "C15–C12 1.546 → 1.528"], "columns": "atom | place at x = 0, in Å from the defect's middle | move to x = 1, in Å | moments at x = 0 and 1, in μB", "nearest_atoms": ["C1 | -0.85 -0.72 -0.07 | 0.03 -0.09 -0.02 | 0.10 0.00", "C2 | 0.07 -0.72 0.85 | 0.02 -0.09 -0.03 | 0.10 0.00", "Si1 | 0.77 1.03 -0.77 | -0.10 0.00 0.10 | 0.05 0.00", "C3 | 1.27 -0.19 0.60 | 0.00 -0.03 0.01 | 0.01 0.00", "C4 | -0.60 -0.19 -1.27 | -0.01 -0.03 0.00 | 0.01 0.00", "C5 | -0.21 -1.55 1.92 | 0.00 -0.03 0.00 | 0.01 0.00", "C6 | -1.92 -1.55 0.21 | 0.00 -0.03 0.00 | 0.01 0.00", "C7 | -0.97 1.36 0.97 | 0.10 0.04 -0.10 | 0.38 0.00", "C8 | 1.93 0.30 -1.93 | -0.03 0.02 0.03 | 0.01 0.00", "C9 | -0.06 2.25 -1.87 | -0.01 0.00 0.01 | 0.01 0.00", "C10 | 1.87 2.25 0.06 | -0.01 0.00 0.01 | 0.01 0.00", "C11 | -1.83 0.41 1.83 | 0.05 0.01 -0.05 | 0.01 0.00", "C12 | -1.78 2.18 -0.01 | 0.00 0.03 0.00 | 0.03 0.00", "C13 | 0.01 2.18 1.78 | 0.00 0.03 0.00 | 0.03 0.00", "C14 | -2.69 1.29 2.69 | 0.03 0.00 -0.03 | 0.01 0.00", "C15 | -2.67 3.07 0.88 | 0.00 0.01 -0.01 | 0.03 0.00", "C16 | -0.88 3.07 2.67 | 0.01 0.01 0.00 | 0.03 0.00"]}, "curves_in_HSE06": {"columns": "x | Q in u½Å | the cell's energy in eV above its own minimum, of Si_C–C_i(-1) | of Si_C–C_i(-2). Brackets mark a point that the curve leaves out, as one charge's electrons are changing their state there or before it, and a dash one that wasn't obtained.", "points": ["-2.01 | -2.37 | 2.609 | 4.750", "-1.49 | -1.76 | 1.409 | 3.257", "-1.00 | -1.17 | 0.610 | 2.095", "-0.50 | -0.59 | 0.148 | 1.196", "0.00 | 0.00 | 0.000 | 0.546", "0.25 | 0.29 | 0.036 | 0.312", "0.50 | 0.59 | 0.140 | 0.141", "0.75 | 0.88 | 0.308 | 0.036", "1.00 | 1.18 | 0.534 | 0.000", "1.49 | 1.76 | (1.124) | 0.156", "1.96 | 2.31 | (1.607) | 0.632", "2.39 | 2.81 | – | 1.442", "2.79 | 3.28 | – | 2.653"]}, "host_crystal": {"primitive_cell_Å": ["0.0000 1.7799 -1.7799", "-1.7799 -1.7799 0.0000", "0.0000 1.7799 1.7799"], "supercell_matrix": [[-3, 0, 3], [-3, 0, -3], [-3, -6, -3]], "nearest_image_Å": 10.7, "means_over_directions_in_r²SCAN": {"optical_permittivity": 5.78, "static_permittivity": 5.78}, "masses_of_one_band_and_valley_in_HSE06": {"electron": {"density_of_states": 0.48, "harmonic_mean": 0.37}, "hole": {"density_of_states": 0.61, "harmonic_mean": 0.33}}}, "notes_on_the_results": {"notes_with_values_in_HSE06_unless_they_name_another_method": ["This Si_C–C_i(-1) lies 1.01 eV above the lowest that was found at that charge, and so is metastable. The level between the two charges' lowest states is at 4.13 eV from the valence band's edge.", "In HSE06 the bound on the electron's barrier holds only on this straight line. Two parabolas with the mean relaxation energy would cross at under half that height, so a bent path may be far lower."]}, "run_times": ["HSE06 relaxation and search for lower electronic states in our DFT code, 4 runs (217 atoms): 23 to 34 s each on one H100.", "HSE06 in our DFT code: both charges' relaxations, the points of both curves, and the searches for lower electronic states (217 atoms): 152 s on one H100.", "HSE06 relaxation of the perfect supercell, and band edges in the primitive cell, in our DFT code (216 atoms): 9 s on one H200.", "HSE06 electron–phonon couplings with the band edges in our DFT code (217 atoms): 108 s on one H100.", "DD-r²SCAN in our DFT code: both charges' relaxations, the points of both curves, and the searches for lower electronic states (217 atoms): 215 s on one H100.", "DD-r²SCAN relaxation of the perfect supercell, and band edges in the primitive cell, in our DFT code (216 atoms): 15 s on one H200.", "HISS in our DFT code: both charges' relaxations, the points of both curves, and the searches for lower electronic states (217 atoms): 219 s on one H100.", "HISS relaxation of the perfect supercell, and band edges in the primitive cell, in our DFT code (216 atoms): 27 s on one H200.", "r²SCAN in our DFT code: both charges' relaxations, the points of both curves, and the searches for lower electronic states (217 atoms): 1,327 s on 32 vCPUs (AMD EPYC 9755).", "r²SCAN relaxation of the perfect supercell, and band edges in the primitive cell, in our DFT code (216 atoms): 27 s on 32 vCPUs (Intel Xeon)."]}